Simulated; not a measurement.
{"material": "amorphous AlN", "defect": "interstitial Ti", "method": "These results are calculated by density functional theory, in the hybrid HSE06 unless a key names another functional. The film is modelled by 6 periodic cells, with no surface, which were chosen from 12 for a low energy and a wide gap. First the learned potential PET-MAD-S 1.6 quenched them from the melt at about 100 K/ps, with springs to keep hot anions from pairing. r²SCAN then aged each by keeping whichever of over 100 local disturbances lowered it, and r²SCAN+rVV10 relaxed it to zero stress. Plain r²SCAN then relaxed its atoms once more. Each site is a random hollow of a cell. The film only relaxes about the defect, and isn't melted or annealed with it, so an impurity that was there during growth may be bonded otherwise. The search can move the defect by a bond or more, and to another place at each charge. Our plane-wave PAW DFT code relaxed each charge at fixed volume and spin, first in r²SCAN (500 eV) from distorted starts and from the neighbouring charges' structures, and then in HSE06 (450 eV) from the best of those, at the k-point (¼, ¼, ¼), with Γ too for the band edges. Spin–orbit coupling and zero-point motion are left out. Charged cells have Kumagai and Oba's correction, and vertical levels that of Gake et al., both in our own code, with the film's dielectric constants from perturbation theory in r²SCAN, at Γ in one to three of its cells.", "known_error": "In our tests, mostly on vacancies, H and main-group guests in oxides and nitrides, a site's thermodynamic level in HSE06 moved by 0.05 eV in VASP at the same structures (root mean square), by 0.2 in a cell four times as large, and by 0.2 with 60% more starts, which moved a mean of six sites by 0.1. Most hardly moved, and a few by 1 eV or more. Those starts moved HSE06's vertical levels by 0.4 eV, and formation energies in both HSE06 and r²SCAN by 0.2, apart from two sites in Si₃N₄. Where we compared them, HSE06's gaps of such cells lay from about 1.5 eV under measured ones (SiO₂ and AlN) to about 1 over (Nb₂O₅), so whether a level near an edge is in a real film's gap isn't settled.", "check_against_measurements": "We found no measured level of an identified defect in an amorphous nitride. In HSE06, eleven vertical levels in amorphous oxides were 0.9 eV from measured absorption, photoemission and detrapping energies (root mean square), which misses our bar of 0.6, though an absorption also has the attraction that these leave out. The error in a change was 1.2 eV, against 2.1 for predicting none. HSE06's thermodynamic levels in two silicate glasses failed against redox potentials in melts: under 80% of pairs were in order, and changes were worse than predicting none. A melt compensates each charge and these cells don't, and the errors follow the defect's charge, by about 1 eV for each unit.", "definitions": "A level is the Fermi level at which two relaxed charges are equal in energy, whatever barrier lies between them. A vertical level keeps the atoms of its first charge, and has no attraction between electron and hole. Each method's edges are its own highest filled and lowest empty levels of the same cell with nothing added. They can be tail states, and they and the film's own traps can lie on the miscoordinated atoms that a fast quench leaves. U is the level at which a charge gains an electron less that at which it loses one. It is given only at sites where every carrier is on or beside the defect, and the spin on the Ti changes in both steps with no bond between anions made or broken, so its mean needn't be the difference of the mean levels. A carrier counts as spread if under about half of it lies in a sphere of 15 atoms' volume. So small a cell can't hold a shallow, hydrogen-like state. A state with no unpaired electron is spin-restricted. Each method has its own state of each charge, which is the lowest that it found, except that one with a spread carrier has to be 0.7 eV lower to count, and one with a carrier trapped elsewhere 0.5 eV. Charges that weren't tried can be lower, as the film itself can trap further carriers. A bond is any contact within 0.45 Å of the covalent radii's sum that no third atom bridges at over 80°. Formation energies have the Fermi level at the method's own valence edge, and exchange atoms with ω-Ti. They leave out what the glass itself gained, where undoing the defect shows a gain. If the Ti held all the change, its formal valence would be the charge. An atom's spin or share is that in its Voronoi cell.", "charges_tried": ["+3", "+2", "+1", "0"], "charges_left_out_as_too_large_for_the_cell": ["+4"], "site": "2 of 6", "place_angstrom": [9.16, 10.19, 2.76], "the_host_cells_atoms_by_number_of_bonds_in_r2scan": {"Al": {"4": 53, "5": 1}, "N": {"3": 3, "4": 47, "5": 4}}, "structure_before_relaxing_made_from_the_r2scan_host": {"lattice_angstrom": [[10.742, 0.172, 0.075], [0.171, 10.471, 0.019], [0.075, 0.019, 10.5]], "positions_angstrom": {"Al1": [9.69, 9.72, 7.01], "Al2": [7.96, 9.55, 8.85], "Al3": [1.44, 8.72, 1.85], "Al4": [10.16, 3.33, 4.6], "Al5": [1.28, 1.57, 2.38], "Al6": [2.78, 4.2, 3.59], "Al7": [6.83, 9.28, 5.99], "Al8": [10.4, 0.65, 5.07], "Al9": [3.72, 4.51, 6.25], "Al10": [6.94, 7.58, 0.32], "Al11": [4.84, 2.05, 5.24], "Al12": [8.0, 5.12, 9.97], "Al13": [9.15, 7.67, 5.15], "Al14": [3.3, 7.26, 6.69], "Al15": [6.4, 3.87, 7.47], "Al16": [8.23, 5.8, 2.76], "Al17": [6.17, 9.57, 2.76], "Al18": [10.28, 2.61, 10.4], "Al19": [5.05, 0.64, 0.09], "Al20": [1.23, 2.84, 7.43], "Al21": [0.98, 8.17, 5.29], "Al22": [10.29, 7.04, 7.98], "Al23": [7.89, 0.33, 0.85], "Al24": [9.66, 4.16, 7.92], "Al25": [7.35, 6.65, 7.87], "Al26": [6.03, 6.6, 5.17], "Al27": [0.75, 3.98, 2.06], "Al28": [9.0, 8.18, 1.91], "Al29": [2.38, 1.64, 5.2], "Al30": [8.74, 3.0, 1.98], "Al31": [2.7, 0.1, 10.37], "Al32": [10.61, 9.78, 9.91], "Al33": [7.98, 2.14, 9.49], "Al34": [5.94, 2.25, 2.35], "Al35": [1.61, 10.34, 7.5], "Al36": [5.25, 5.43, 2.08], "Al37": [3.67, 3.27, 0.72], "Al38": [10.5, 6.81, 0.25], "Al39": [5.08, 8.67, 8.66], "Al40": [6.81, 4.18, 4.36], "Al41": [0.39, 6.34, 3.15], "Al42": [6.09, 0.75, 7.74], "Al43": [3.8, 10.45, 2.84], "Al44": [4.26, 8.19, 0.99], "Al45": [1.86, 4.78, 9.13], "Al46": [0.87, 5.23, 5.67], "Al47": [8.82, 1.64, 6.78], "Al48": [7.56, 1.15, 4.05], "Al49": [3.49, 7.35, 3.75], "Al50": [4.03, 9.53, 5.79], "Al51": [2.53, 5.95, 1.22], "Al52": [3.65, 2.29, 8.17], "Al53": [4.74, 5.85, 9.6], "Al54": [2.29, 7.85, 9.4], "N55": [0.79, 4.61, 3.87], "N56": [3.53, 5.72, 2.81], "N57": [0.39, 3.41, 9.02], "N58": [9.34, 7.14, 3.39], "N59": [7.48, 7.48, 6.11], "N60": [5.32, 9.75, 7.14], "N61": [4.55, 7.74, 5.32], "N62": [1.57, 7.81, 3.53], "N63": [0.93, 6.51, 9.1], "N64": [2.83, 3.93, 7.79], "N65": [2.39, 3.09, 2.1], "N66": [3.68, 1.76, 9.99], "N67": [10.7, 3.88, 6.39], "N68": [8.13, 2.98, 7.82], "N69": [7.93, 10.48, 7.16], "N70": [1.64, 9.71, 9.27], "N71": [3.88, 7.24, 8.48], "N72": [10.51, 8.65, 0.97], "N73": [5.34, 3.69, 1.46], "N74": [2.52, 7.71, 0.72], "N75": [2.37, 1.4, 7.1], "N76": [3.26, 4.91, 10.36], "N77": [5.11, 0.66, 1.93], "N78": [10.51, 0.79, 7.04], "N79": [9.68, 8.77, 8.57], "N80": [5.3, 2.29, 7.2], "N81": [2.29, 8.91, 6.43], "N82": [6.5, 5.85, 3.45], "N83": [7.02, 9.94, 4.32], "N84": [5.84, 4.86, 5.97], "N85": [10.11, 9.33, 5.25], "N86": [6.37, 5.2, 8.84], "N87": [0.86, 1.57, 4.19], "N88": [4.47, 8.69, 2.73], "N89": [8.46, 3.47, 0.13], "N90": [6.22, 2.47, 4.19], "N91": [2.58, 5.88, 5.79], "N92": [8.96, 5.8, 8.41], "N93": [6.87, 8.1, 9.02], "N94": [9.37, 0.86, 10.11], "N95": [3.4, 3.2, 4.99], "N96": [10.62, 6.93, 6.13], "N97": [10.56, 2.64, 1.69], "N98": [3.75, 0.51, 4.64], "N99": [8.46, 6.46, 0.81], "N100": [8.97, 1.82, 4.99], "N101": [5.36, 6.72, 0.66], "N102": [0.66, 5.66, 1.41], "N103": [6.74, 0.72, 9.64], "N104": [7.73, 1.5, 2.19], "N105": [7.48, 9.09, 1.38], "N106": [2.2, 10.48, 1.74], "N107": [8.65, 4.13, 3.47], "N108": [4.48, 9.54, 10.19], "Ti109": [9.16, 10.19, 2.76]}}, "gap_in_hse06_ev": 3.49, "gap_in_r2scan_ev": 2.74, "levels": [{"charges": "+3/+2", "above_valence_edge_in_hse06_ev": 1.09, "below_conduction_edge_in_hse06_ev": 2.39, "above_valence_edge_in_r2scan_ev": 0.61}, {"charges": "+2/+1", "above_valence_edge_in_hse06_ev": 2.02, "below_conduction_edge_in_hse06_ev": 1.47, "above_valence_edge_in_r2scan_ev": 1.34}, {"charges": "+1/0", "above_valence_edge_in_hse06_ev": 2.61, "below_conduction_edge_in_hse06_ev": 0.88, "above_valence_edge_in_r2scan_ev": 2.07}], "vertical_levels": [{"from_charge": "+3", "to_charge": "+2", "above_valence_edge_in_hse06_ev": 1.95, "below_conduction_edge_in_hse06_ev": 1.54}, {"from_charge": "+2", "to_charge": "+3", "above_valence_edge_in_hse06_ev": 0.24, "below_conduction_edge_in_hse06_ev": 3.25}, {"from_charge": "+1", "to_charge": "+2", "above_valence_edge_in_hse06_ev": 1.11, "below_conduction_edge_in_hse06_ev": 2.38}, {"from_charge": "+1", "to_charge": "0", "above_valence_edge_in_hse06_ev": 3.34, "below_conduction_edge_in_hse06_ev": 0.15}, {"from_charge": "0", "to_charge": "+1", "above_valence_edge_in_hse06_ev": 1.9, "below_conduction_edge_in_hse06_ev": 1.59}], "u_by_charge_in_hse06_ev": {"+2": 0.93, "+1": 0.58}, "states_in_hse06": [{"charge": "+3", "unpaired_electrons": 1, "carriers": "on or beside the defect", "lowest_of_the_charges_tried_at_fermi_levels": "below 1.09 eV", "formation_energy_in_r2scan_ev": -1.59, "correction_included_in_hse06_ev": 2.38, "bonds_of_the_added_Ti": "N at 1.92, N at 1.94, N at 2.15, N at 2.45 Å", "atoms_with_most_spin": [{"atom": "Ti109", "spin": 0.86}], "other_minima": [{"uncorrected_energy_over_this_in_hse06_ev": 0.23, "unpaired_electrons": 1}], "unpaired_electrons_tried_in_either_method": [1, 3], "starts": {"HSE06": 2, "r²SCAN": 16}, "largest_force_ev_per_angstrom": 0.034, "relaxed_positions_of_atoms_that_moved_over_0.15_angstrom": {"Al10": [6.8, 7.53, 0.36], "Al13": [9.1, 7.3, 5.28], "Al28": [9.05, 7.78, 1.49], "Al38": [11.36, 7.14, 0.27], "Al48": [7.53, 1.31, 4.07], "Al54": [2.45, 7.98, 9.23], "N63": [1.12, 6.58, 8.96], "N74": [2.39, 7.67, 0.66], "N99": [8.13, 6.32, 0.91], "N101": [5.21, 6.72, 0.68], "N105": [7.61, 9.04, 1.51], "Ti109": [8.85, 9.29, 3.61]}}, {"charge": "+2", "unpaired_electrons": 2, "carriers": "on or beside the defect", "lowest_of_the_charges_tried_at_fermi_levels": "above 1.09 eV and below 2.02 eV", "formation_energy_in_r2scan_ev": -0.97, "correction_included_in_hse06_ev": 1.19, "bonds_of_the_added_Ti": "N at 2.08, N at 2.13, N at 2.30, N at 2.41 Å", "atoms_with_most_spin": [{"atom": "Ti109", "spin": 1.62}], "unpaired_electrons_tried_in_either_method": [0, 2], "starts": {"HSE06": 2, "r²SCAN": 12}, "largest_force_ev_per_angstrom": 0.015, "relaxed_positions_of_atoms_that_moved_over_0.15_angstrom": {"Al10": [6.8, 7.54, 0.35], "Al13": [9.15, 7.47, 5.23], "Al28": [9.02, 7.78, 1.52], "Al38": [11.35, 7.15, 0.28], "Al54": [2.44, 7.98, 9.22], "N63": [1.11, 6.59, 8.98], "N74": [2.38, 7.68, 0.66], "N99": [8.12, 6.32, 0.91], "N101": [5.21, 6.72, 0.67], "Ti109": [8.97, 9.46, 3.35]}}, {"charge": "+1", "unpaired_electrons": 1, "carriers": "on or beside the defect", "lowest_of_the_charges_tried_at_fermi_levels": "above 2.02 eV and below 2.61 eV", "formation_energy_in_r2scan_ev": 0.37, "correction_included_in_hse06_ev": 0.44, "bonds_of_the_added_Ti": "N at 1.95, N at 1.99, N at 2.18, N at 2.52, Al at 2.69 Å", "atoms_with_most_spin": [{"atom": "Ti109", "spin": 0.85}], "other_minima": [{"uncorrected_energy_over_this_in_hse06_ev": 0.21, "unpaired_electrons": 3}], "unpaired_electrons_tried_in_either_method": [1, 3], "starts": {"HSE06": 2, "r²SCAN": 14}, "largest_force_ev_per_angstrom": 0.019, "relaxed_positions_of_atoms_that_moved_over_0.15_angstrom": {"Al13": [9.14, 7.27, 5.32], "Al23": [8.64, 0.21, 1.45], "Al28": [9.07, 7.86, 1.58], "Al33": [7.95, 2.03, 9.64], "Al38": [11.36, 7.08, 0.25], "Al48": [7.55, 1.31, 4.03], "Al54": [2.47, 7.98, 9.24], "N63": [1.14, 6.56, 8.95], "N99": [8.17, 6.35, 0.94], "N103": [6.67, 0.7, 9.49], "N105": [7.59, 9.03, 1.54], "Ti109": [8.82, 9.22, 3.72]}}, {"charge": "0", "unpaired_electrons": 2, "carriers": "on or beside the defect", "lowest_of_the_charges_tried_at_fermi_levels": "above 2.61 eV", "formation_energy_in_r2scan_ev": 2.44, "bonds_of_the_added_Ti": "N at 2.02, N at 2.10, N at 2.21, N at 2.46, Al at 2.59 Å", "atoms_with_most_spin": [{"atom": "Ti109", "spin": 1.5}], "unpaired_electrons_tried_in_either_method": [0, 2, 4], "starts": {"HSE06": 1, "r²SCAN": 11}, "largest_force_ev_per_angstrom": 0.007, "relaxed_positions_of_atoms_that_moved_over_0.15_angstrom": {"Al2": [7.95, 9.64, 8.97], "Al8": [10.31, 0.61, 4.93], "Al13": [9.19, 7.39, 5.31], "Al23": [8.71, 0.25, 1.49], "Al28": [9.06, 7.88, 1.57], "Al33": [7.95, 2.03, 9.64], "Al38": [11.36, 7.07, 0.24], "Al48": [7.54, 1.31, 4.02], "Al54": [2.47, 7.98, 9.24], "N63": [1.15, 6.55, 8.95], "N72": [10.57, 8.6, 0.83], "N99": [8.17, 6.35, 0.93], "N103": [6.66, 0.71, 9.48], "Ti109": [8.76, 9.24, 3.64]}}]}